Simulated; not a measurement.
{"formula": "Sc4SiAsTe2", "space_group": "P2/m", "property": "optical response and colour of a metal", "method": {"name": "r²SCAN", "program": "dft", "known_error": "In our tests on 21 metals, its reflectance near 633 nm missed the measured one by 4 percentage points in the median, but by 19 to 28 in copper, TiN and AuAl₂, and in an earlier test by 38 in VN."}, "notes": ["The spectrum is that of independent particles, without local fields or spin–orbit coupling. The free electrons' damping isn't calculated, but taken as 0.1 eV. The transitions between bands are smeared by 0.1 eV, and their lifetimes, which would smooth peaks and dips, are left out.", "A reflectance is a flat surface's at normal incidence, and the colour is that of its mirror reflection in daylight. They and ε are means over polarisations. The film is free-standing and has that mean ε, and the sunlight is AM1.5G. The sphere is far smaller than the wavelength, and a value for a range is a mean over photon energy. The dip is the lowest clear local minimum from 390 to 750 nm, and its place is only rough.", "The lowest plasmon is taken as the first energy at which ε₁ rises through zero with an ε₂ under 2, or under 5 if that zero is sharp. The strongest peak of energy loss can lie far higher. Over 8 eV ε₁ often grazes zero, so the plasmon can be many eV wide, and another zero could have counted. Its energy hasn't been tested against measurement."], "values": {"unscreened_plasma_energy_of_free_electrons_eV": 3.25, "least_unscreened_plasma_energy_over_polarisations_eV": 2.65, "polarisation_of_plasmon_and_onset": "in the direction in which the crystal conducts best", "lowest_plasmon_eV": 16.62, "interband_onset_eV": null, "reflectance_percent": {"450 nm": 37, "550 nm": 37, "633 nm": 42, "650 nm": 43}, "permittivity_at_633_nm": {"ε1": 5.8, "ε2": 13}, "dip_in_reflectance": {"wavelength_nm": 500, "reflectance_percent": 35}, "interband_ε2": {"0.5 eV": 0.6, "0.75 eV": 1.8, "1 eV": 4.5, "1.25 eV": 9.4, "1.5 eV": 12, "2 eV": 13, "3 eV": 10, "5 eV": 8.2}, "colour_CIELAB": {"L*": 68, "a*": 4, "b*": 2, "C*": 4}, "sunlight_absorbed_by_an_opaque_piece_percent": 60, "daylight_through_a_10_nm_film_percent": 38, "width_of_hyperbolic_range_eV": 0.05, "absorption_of_a_small_sphere_in_water_um2_per_um3": {"400 to 700 nm": 14, "700 to 1350 nm": 4.8}, "mean_interband_ε2_from_800_to_2500_nm": 5.7}, "structure": {"cell": {"a": 6.913, "b": 3.988, "c": 7.064, "beta": 108.96}, "sites": [["Sc", "2m", 0.2572, 0, 0.7855], ["Sc", "2n", 0.2347, 0.5, 0.2155], ["Si", "1a", 0, 0, 0], ["As", "1e", 0.5, 0.5, 0], ["Te", "1f", 0, 0.5, 0.5], ["Te", "1g", 0.5, 0, 0.5]], "relaxed_in": "r²SCAN", "starting_structure": "a calculated one from the Alexandria database"}, "ground_state": {"method": "r²SCAN", "program": "dft", "energy_above_hull_meV_per_atom": 21, "magnetic_order": "none"}, "notes_on_the_results": {"notes": ["The free electrons' plasma energy is 3.25 eV (3.5 along b, 3.5 along a and 2.7 perpendicular to the ab plane). The plasmon is given for light polarised in the direction in which the crystal conducts best. That polarisation's ε₁ first rises through zero at 0.80 eV, but with an ε₂ of 5.4 that is too damped to count as a plasmon. The lowest zero that is sharp, or has little loss, is the plasmon at 16.62 eV.", "Up to 8 eV, the mean ε₂ of the transitions between bands has local peaks of 15 at 1.8 eV and 12 at 4.2 eV. For light polarised in the direction in which the crystal conducts best, the ε₂ of the transitions between bands is already over 1 at 0.3 eV, the lowest energy that is looked at, so no onset is given. But it falls under 1 higher up. Counting only energies below 5 eV, it stays there longest from 0.42 eV, and that stretch ends at 0.63 eV. A clear window, in which it stays under 1 just above the plasmon, is looked for only where the plasmon lies under 5 eV.", "At 633 nm, depending on the polarisation, the reflectance runs from 39 to 44%, a contrast of 5 points.", "Between 0.5 and 5 eV, a small sphere of it in water absorbs with its most prominent peak at 0.76 eV, where its cross-section for each volume is 11 μm² per μm³ and ε is −3.7 + 5.2i for the polarisation that absorbs most. By 5 eV that cross-section has risen further, to 58. The sphere's plasmon needs ε₁ near −3.5 and a small ε₂.", "From 0.68 eV to 0.73 eV the crystal is hyperbolic: ε₁ is negative for one polarisation and positive for another, and in both larger in size than ε₂. The loss matters least at 0.70 eV, where ε is −7.7 + 5.3i along a and 3.9 + 2.6i perpendicular to the ab plane. Its lower end is set by the positive ε₁, and just beyond it ε is 2.4 + 2.7i perpendicular to the ab plane. Its upper end is set by the negative ε₁, and just beyond it ε is −4.9 + 5.2i along a."]}, "run_times": {"this_property": ["r²SCAN single point with independent-particle optics (8 atoms, 336 k-points, 168-point k-mesh for the optics, 121 bands, k·p interpolation between the k-points): 83 s on 4 vCPUs (AMD EPYC)."]}}